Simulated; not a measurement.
{"formula": "Ba5SrMg4", "space_group": "P4/mmm", "property": "surface energy and work function", "of": {"face": "(0 0 1)", "terminations": ["Ba, with Mg at 2.14 Å beneath it as cut", "Sr, with Ba at 3.27 Å beneath it as cut"]}, "method": {"name": "r²SCAN on a slab", "program": "dft", "known_error": "In our r²SCAN tests, work functions were 0.2 eV too low on average and up to 0.7 (37 faces of 16 crystals), and five elements' mean surface energies within 21% of measurement; compounds' are untested."}, "notes": ["The surface stress is rough: in our test on one face of a metal, it went from 0.8 to 1.9 N/m with the mesh and the thickness.", "The cut breaks 20.9 Ba–Sr (4.50 Å) bonds per nm², for the two new faces together.", "The slab's two sides differ, so its energy and stress are their means, and any pair of numbers is in the order of the terminations.", "The slab is bare and stoichiometric. A learned potential (PET-OMat) chose its cut and starting positions, from which r²SCAN relaxed it, with its middle held. A reconstruction may have been missed, and no other thickness was tried."], "caution": "Some of these results are doubtful; see the notes after them.", "values": {"mean_surface_energy_J_per_m2": 0.31, "work_function_eV": [2.42, 2.53], "mean_tensile_surface_stress_averaged_over_directions_N_per_m": 0.2, "outer_atoms_move_out_from_slab_middle_A": [{"Ba": -0.06}, {"Sr": -0.08}]}, "structure": {"cell": {"a": 4.375, "c": 24.042}, "sites": [["Ba", "1a", 0, 0, 0], ["Ba", "2g", 0, 0, 0.1835], ["Ba", "2g", 0, 0, 0.3641], ["Sr", "1d", 0.5, 0.5, 0.5], ["Mg", "2h", 0.5, 0.5, 0.0907], ["Mg", "2h", 0.5, 0.5, 0.2752]], "relaxed_in": "r²SCAN", "starting_structure": "a calculated one from the Alexandria database", "slab": {"atoms": 10, "thickness_A": 24.0, "surface_cell": {"a": 4.37, "b": 4.37, "gamma": 90.0}}}, "ground_state": {"method": "r²SCAN", "program": "dft", "energy_above_hull_meV_per_atom": 27, "magnetic_order": "none"}, "notes_on_the_results": {"notes": ["The atoms of so soft a crystal can stay where the learned potential left them, with forces under the limit, so the outer atoms' moves are unsure."]}, "run_times": {"this_property": ["The learned potential PET-OMat, first guess at the structure, which DFT may not use (10 atoms): 7 s on 4 vCPUs (AMD EPYC).", "The learned potential PET-OMat, screening and relaxations of candidate slabs, 3 runs (at most 112 atoms): from 43 s (1 face) to 5.0 min (15 faces) on 16 vCPUs (AMD EPYC), summing to 7.6 min.", "r²SCAN relaxation in a fixed cell, 4 runs (cell with vacuum): from 18 s (10 atoms, 81 k-points, 4 steps) to 2.0 min (30 atoms, 18 k-points, 5 steps) on 16 vCPUs (Intel Xeon), summing to 5.3 min.", "r²SCAN single point (10 atoms, 169 k-points, cell with vacuum): 56 s on 4 vCPUs (Intel Xeon).", "r²SCAN single point, 6 runs: from 16 s (10 atoms, 507 k-points) to 90 s (30 atoms, 39 k-points, cell with vacuum) on 16 vCPUs (Intel Xeon), summing to 5.5 min.", "Together these used 5.0 vCPU-hours.", "These runs were for 4 cuts of its faces together."]}}